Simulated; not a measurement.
{"formula": "RbTlGeI4", "space_group": "I4mm", "property": "orbital make-up of the electronic states", "method": {"name": "r²SCAN+rVV10, with Löwdin's projections of the states", "program": "our DFT code", "known_error": "In our tests on 61 crystals, our DFT code and VASP agreed within 0.05 eV on a centre and 1 point on a share nine times in ten, but another choice of orbitals often changes a share by 10 to 60% of itself, and typically moves a centre by 0.1 eV, or by 0.3 for an early metal's d and 0.7 for a metal's p."}, "notes": ["Our DFT code projects the states on free atoms' orbitals, made orthogonal by Löwdin's method, and our own script averages over energy, so counts and shares are approximate.", "A shell's centre is the mean energy of the middle 80% of its filled states, over all its element's atoms, and its marks are the means around their 10% and 90% points. Its count includes its share of the bonds, so a formally empty shell has one too.", "Energies are from the valence-band top, and states are counted down to −17 eV. A shell may have gaps between its marks, so its centre is a mean and needn't be a level. Weight in a distant band can pull a mark far out, and the centre too.", "The shares of the highest filled and the lowest empty state are means over any states that are degenerate with them. Those within 0.3 eV can differ, since a flatter band nearby can outweigh that state.", "The rest of the states lies in shells that aren't named, such as most elements' outer s, or in no orbital, as between the atoms. Most metals' empty p shells aren't projected on, so their neighbours' counts and shares take in part of that weight.", "These states are calculated without spin–orbit coupling, which would split I 5p, Rb 4p and Tl 6p.", "The remaining notes are on the crystal's structure and ground state.", "Without spin–orbit coupling, the gap in r²SCAN+rVV10 of a halide of Tl or Pb is typically about 10% too narrow.", "With spin–orbit coupling a gap in r²SCAN+rVV10 is usually too narrow, so it needn't be nearer the real one than the gap without."], "values": {"filled_shells": {"Rb 4p": {"electrons_per_atom": 6.0, "centre_eV": -11.21, "lower_mark_eV": -11.3, "upper_mark_eV": -11.2}, "Tl 6s": {"electrons_per_atom": 2.0, "centre_eV": -5.3, "lower_mark_eV": -5.7, "upper_mark_eV": -2.4}, "Tl 6p": {"electrons_per_atom": 0.8, "centre_eV": null, "lower_mark_eV": null, "upper_mark_eV": -1.7}, "Ge 4s": {"electrons_per_atom": 1.9, "centre_eV": -7.26, "lower_mark_eV": -11.4, "upper_mark_eV": -1.1}, "Ge 4p": {"electrons_per_atom": 2.0, "centre_eV": null, "lower_mark_eV": null, "upper_mark_eV": -2.1}, "I 5p": {"electrons_per_atom": 5.3, "centre_eV": -2.35, "lower_mark_eV": -4.4, "upper_mark_eV": -1.4}}, "shares_within_0.3_eV_of_the_valence_band_top_percent": {"I 5p": 58, "Ge 4s": 31, "Ge 4p": 6, "Tl 6p": 1, "the rest": 3}, "shares_within_0.3_eV_of_the_conduction_band_bottom_percent": {"Ge 4p": 78, "I 5p": 5, "Tl 6p": 3, "the rest": 14}, "shares_of_the_highest_filled_state_percent": {"I 5p": 63, "Ge 4s": 34, "Tl 6p": 1, "the rest": 2}, "shares_of_the_lowest_empty_state_percent": {"Ge 4p": 81, "Tl 6p": 3, "I 5p": 1, "the rest": 14}}, "structure": {"cell": {"a": 5.752, "c": 17.808}, "sites": [["Rb", "2a", 0, 0, 0], ["Tl", "2a", 0, 0, 0.2759], ["Ge", "2a", 0, 0, 0.6421], ["I", "2a", 0, 0, 0.463], ["I", "2a", 0, 0, 0.8023], ["I", "4b", 0, 0.5, 0.1385]], "relaxed_in": "r²SCAN+rVV10", "starting_structure": "a calculated one from the Alexandria database"}, "ground_state": {"method": "r²SCAN+rVV10", "program": "our DFT code", "energy_above_hull_meV_per_atom": 62, "magnetic_order": "none"}, "notes_on_the_results": {"notes": ["Part of Tl 6p lies far down, among the s bands, which pull its lower mark down to −12.9 eV, and can pull its centre too, which comes out at −3.93 eV, so neither is given as a value.", "Part of Ge 4p lies far down, among the s bands, which pull its lower mark down to −12.8 eV, and can pull its centre too, which comes out at −4.86 eV, so neither is given as a value.", "The highest energy at which Rb 4p holds most of the states is −11.13 eV, and the next band begins 1.85 eV above that."]}, "run_times": {"this_property": ["Our DFT code, r²SCAN+rVV10 single point with density of states (7 atoms, 5×5×5 k-mesh, 10×10×10 k-mesh for the density of states): 21 s on 16 vCPUs (Intel Xeon)."]}}